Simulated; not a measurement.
{"formula": "BiIrSe", "space_group": "P2_13", "property": "self-trapping of a carrier as a small polaron", "of": {"carrier": "hole"}, "method": {"name": "r²SCAN supercell at one k-point, searched from several distortions in PBEsol, with the carrier's self-interaction avoided by taking its energy from an orbital of the distorted, neutral cell and its forces from a run with a twentieth of it", "program": "VASP 6.6.1, with our DFT code for the permittivities", "known_error": "In 34 cases in oxides and halides, of which only three were free holes, it agreed with measurement on whether a carrier traps itself."}, "notes": ["A starting distortion around a single atom was calculated for Ir, Bi and Se. Much of the valence-band top lies on Ir.", "The values leave out spin–orbit coupling.", "The remaining notes are on the crystal's structure and ground state.", "Without spin–orbit coupling, the gap in r²SCAN of a compound of Pb, Bi or Po can be far wider than the real one, as it is in PbTe and Bi₂Te₃.", "With spin–orbit coupling a gap in r²SCAN is usually too narrow, so it needn't be nearer the real one than the gap without."], "values": {"trapping_energy_eV": 0.0}, "structure": {"cell": {"a": 6.345}, "sites": [["Bi", "4a", 0.3703, 0.3703, 0.3703], ["Ir", "4a", 0.0132, 0.0132, 0.0132], ["Se", "4a", 0.6208, 0.6208, 0.6208]], "relaxed_in": "r²SCAN", "starting_structure": "a calculated one from the Materials Project"}, "ground_state": {"method": "r²SCAN", "program": "our DFT code", "energy_above_hull_meV_per_atom": 0, "magnetic_order": "none"}, "notes_on_the_results": {"notes": ["The supercell has 48 atoms, and its images lie 11.0 Å apart. In that cell, at one mean-value k-point, away from Γ, VASP relaxed four starting distortions with PBEsol, in which none bound the hole, and then the likeliest of them with r²SCAN. In r²SCAN, at that k-point, the undistorted cell's highest filled orbital is 52% on Ir, 28% on Bi and 20% on Se, counting only what lies within spheres about the atoms.", "No self-trapped hole was found. From the likeliest starting structure it spread too far to count as localised in both functionals, even when the forces that it exerts on the atoms were artificially increased. So the trapping energy is given as 0. A large polaron, wider than the cell, isn't ruled out."]}, "run_times": {"this_property": ["Our DFT code, r²SCAN DFPT Γ-point phonons, permittivity and Born charges with their ground state (12 atoms, 5×5×5 k-mesh, further k-points of its own for the field's response): 78 s on 16 vCPUs (AMD EPYC)."]}}